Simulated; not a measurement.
{"formula": "Mg2Au8Sn", "space_group": "Immm", "property": "band gap", "method": {"name": "HSE06, without phonons or spin–orbit coupling", "program": "dft", "known_error": "In our tests HSE06 closed several narrow gaps, of up to 0.3 eV, and an optical one of 0.75 eV. A zero can also be false where the real crystal has a lower symmetry."}, "structure": {"cell": {"a": 4.556, "b": 6.785, "c": 13.087}, "sites": [["Mg", "4i", 0, 0, 0.1931], ["Au", "4g", 0, 0.2082, 0], ["Au", "4j", 0.5, 0, 0.3285], ["Au", "8l", 0, 0.2884, 0.3565], ["Sn", "2c", 0.5, 0.5, 0]], "relaxed_in": "r²SCAN", "starting_structure": "a calculated one from the Alexandria database"}, "values": {"band_gap_eV": 0.0, "band_gap_with_spin_orbit_eV": null}, "ground_state": {"method": "r²SCAN", "program": "dft", "energy_above_hull_meV_per_atom": 73, "band_gap_eV": 0.0, "band_gap_with_spin_orbit_eV": 0.0, "magnetic_order": "none"}, "notes_on_the_results": {"notes": ["HSE06 with spin–orbit coupling wasn't run, since so plain a metal would have no gap with it either.", "The remaining notes are on the crystal's structure and ground state.", "The crystal's relaxation began in space group C2/m with 11 atoms in the primitive cell, and ended within 0.03 Å of the higher symmetry of space group Immm."]}, "run_times": {"this_property": ["HSE06 single point with band energies (11 atoms, 72 k-points, bands at 7 k-points): 36 s on 16 vCPUs (Intel Xeon)."]}}